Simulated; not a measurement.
{"formula": "K9O2Br3F", "space_group": "P-3m1", "property": "plasma frequency and Fermi velocity", "method": {"name": "r²SCAN+rVV10", "program": "The DFT code and BoltzTraP2 26.3.1", "known_error": "In our tests on 28 metals, its plasma frequencies missed the measured ones by 13% in the median and were mostly too high, most of all in the magnets Fe and FeSn, at 1.7 and 2.6 times the measured."}, "notes": ["BoltzTraP2 interpolated the bands from 394 irreducible k-points. The sums over the Fermi surface are at 300 K, without spin–orbit coupling. The plasma frequency is Drude's, unscreened. All electrons are taken to have one mean free path λ, which isn't calculated. Correlations that make electrons heavier are left out."], "structure": {"cell": {"a": 7.388, "c": 9.06}, "sites": [["K", "3e", 0.5, 0, 0], ["K", "6i", 0.1704, 0.8296, 0.327], ["O", "2d", "1/3", "2/3", 0.1701], ["Br", "1a", 0, 0, 0], ["Br", "2d", "1/3", "2/3", 0.6604], ["F", "1b", 0, 0, 0.5]], "relaxed_in": "r²SCAN+rVV10", "starting_structure": "a calculated one from the Alexandria database"}, "values": {"plasma_frequency_eV": 1.97, "rms_fermi_velocity_1e5_m_per_s": 6.08, "resistivity_times_mean_free_path_1e-16_ohm_m2": 77.2, "lowest_plasma_frequency_eV": 1.73, "highest_plasma_frequency_eV": 2.08, "resistivity_times_mean_free_path_along_best_axis_1e-16_ohm_m2": 69.7, "resistivity_times_mean_free_path_along_worst_axis_1e-16_ohm_m2": 98.3}, "ground_state": {"method": "r²SCAN+rVV10", "program": "dft", "energy_above_hull_meV_per_atom": 64, "magnetic_order": "none"}, "notes_on_the_results": {"notes": ["The plasma frequency is 2.08 eV in the ab plane and 1.73 along c, with a root mean square of 1.97. On their own k-mesh, these sums have 0.12 states per eV and atom at the Fermi level.", "The resistivity times λ is 69.7 × 10⁻¹⁶ Ω m² in the ab plane and 98.3 along c, with a harmonic mean of 77.2.", "The remaining notes are on the crystal's structure and ground state.", "The ground state's Fermi level lies about 1.1 eV above a gap of about 1.4 eV, with 1 electron between them for every 15 atoms."]}, "run_times": {"this_property": ["r²SCAN+rVV10 single point with band energies, 7 runs (15 atoms, 135 k-points): from 8 s (bands at 62 k-points) to 36 s (bands at 320 k-points) on 16 vCPUs, summing to 2.3 min.", "BoltzTraP2, band interpolation and Boltzmann transport, 4 runs (15 atoms, 2 bands): from 3 s (31 irreducible k-points) to 4 s (394 irreducible k-points) on 4 vCPUs (Intel Xeon), summing to 14 s.", "Together these used 38 vCPU-minutes."]}}